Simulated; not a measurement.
{"formula": "Nb2Co3Ni3", "space_group": "Pmmm", "property": "optical response and colour of a metal", "method": {"name": "r²SCAN", "program": "dft", "known_error": "In our tests on 21 metals, its reflectance near 633 nm missed the measured one by 4 percentage points in the median, but by 19 to 28 in copper, TiN and AuAl₂, and in an earlier test by 38 in VN."}, "notes": ["The spectrum is that of independent particles, without local fields or spin–orbit coupling. The free electrons' damping isn't calculated, but taken as 0.1 eV. The transitions between bands are smeared by 0.1 eV, and their lifetimes, which would smooth peaks and dips, are left out.", "A reflectance is a flat surface's at normal incidence, and the colour is that of its mirror reflection in daylight. They and ε are means over polarisations. The film is free-standing and has that mean ε, and the sunlight is AM1.5G. The sphere is far smaller than the wavelength, and a value for a range is a mean over photon energy.", "These are the figures of the magnetic order that is given, and can change much with that order. The plasma energy and colour can be far off if the moments are false.", "The lowest plasmon is taken as the first energy at which ε₁ rises through zero with an ε₂ under 2, or under 5 if that zero is sharp. The strongest peak of energy loss can lie far higher. Over 8 eV ε₁ often grazes zero, so the plasmon can be many eV wide, and another zero could have counted. Its energy hasn't been tested against measurement.", "The remaining notes are on the crystal's structure and ground state.", "r²SCAN puts the magnetic metals Cr, Fe and Co too low in energy beside many of their compounds, so one that has been made can seem unstable, most of all where that element is among its competing phases.", "r²SCAN can give a metal moments that are too large, or that the real one lacks, and can choose the wrong order."], "structure": {"cell": {"a": 3.626, "b": 3.694, "c": 7.096}, "sites": [["Nb", "2q", 0, 0, 0.2466], ["Co", "1b", 0.5, 0, 0], ["Co", "1d", 0.5, 0, 0.5], ["Co", "1e", 0, 0.5, 0], ["Ni", "1g", 0, 0.5, 0.5], ["Ni", "2t", 0.5, 0.5, 0.2496]], "relaxed_in": "r²SCAN", "starting_structure": "a calculated one from the Alexandria database"}, "values": {"unscreened_plasma_energy_of_free_electrons_eV": 3.07, "least_unscreened_plasma_energy_over_polarisations_eV": 2.82, "polarisation_of_plasmon_and_onset": "along b", "lowest_plasmon_eV": 9.8, "interband_onset_eV": null, "reflectance_percent": {"450 nm": 66, "550 nm": 65, "633 nm": 66, "650 nm": 66}, "permittivity_at_633_nm": {"ε1": 5.8, "ε2": 51}, "interband_ε2": {"0.5 eV": 22, "0.75 eV": 29, "1 eV": 36, "1.25 eV": 46, "1.5 eV": 54, "2 eV": 49, "3 eV": 30, "5 eV": 7.8}, "colour_CIELAB": {"L*": 85, "a*": 1, "b*": 0, "C*": 1}, "sunlight_absorbed_by_an_opaque_piece_percent": 36, "daylight_through_a_10_nm_film_percent": 8, "width_of_hyperbolic_range_eV": 0.0, "absorption_of_a_small_sphere_in_water_um2_per_um3": {"400 to 700 nm": 6.7, "700 to 1350 nm": 1.9}, "mean_interband_ε2_from_800_to_2500_nm": 38}, "ground_state": {"method": "r²SCAN", "program": "dft", "energy_above_hull_meV_per_atom": 52, "magnetic_order": "ferromagnetic"}, "notes_on_the_results": {"notes": ["The free electrons' plasma energy is 3.07 eV (3.1 along a, 3.3 along b and 2.8 along c). The plasmon is given for light polarised along b, where the crystal conducts best. That polarisation's ε₁ first rises through zero at 0.47 eV, but with an ε₂ of 37 that is too damped to count as a plasmon. The lowest zero that is sharp, or has little loss, is the plasmon at 9.80 eV.", "Up to 8 eV, the mean ε₂ of the transitions between bands has a local peak of 56 at 1.6 eV. For light polarised along b, the ε₂ of the transitions between bands is already over 1 at 0.3 eV, the lowest energy that is looked at, so no onset is given. A clear window, in which it stays under 1 just above the plasmon, is looked for only where the plasmon lies under 5 eV.", "At 633 nm, depending on the polarisation, it reflects 68% along a, 62% along b and 67% along c, a contrast of 6 points.", "The absorption of a small sphere of it in water has no strong, clear peak between 0.5 and 5 eV, but rises to 53 μm² per μm³ by 5 eV. The sphere's plasmon needs ε₁ near −3.5 and a small ε₂.", "From 2.01 eV to 2.62 eV, ε₁ is negative for one polarisation and positive for another. But to count as hyperbolic it has to be larger in size than ε₂ in both, and no such range is 0.05 eV wide. Within that stretch it comes nearest at 2.24 eV, where ε is −5.0 + 41i along a, 4.7 + 39i along b and −3.4 + 46i along c."]}, "run_times": {"this_property": ["r²SCAN single point with independent-particle optics (8 atoms, 1,024 k-points, 139 bands, k·p interpolation between the k-points, spin-polarised): 2.4 min on 16 vCPUs (AMD EPYC)."]}}